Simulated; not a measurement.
{"formula": "PrRhZn", "space_group": "Pnma", "property": "plasma frequency and Fermi velocity", "method": {"name": "r²SCAN", "program": "Our DFT code and BoltzTraP2 26.3.1", "known_error": "In our tests on 28 metals, its plasma frequencies missed the measured ones by 13% in the median and were mostly too high, most of all in the magnets Fe and FeSn, at 1.7 and 2.6 times the measured."}, "notes": ["BoltzTraP2 interpolated the bands from 567 irreducible k-points. The sums over the Fermi surface are at 300 K, without spin–orbit coupling. The plasma frequency is Drude's, unscreened. All electrons are taken to have one mean free path λ, which isn't calculated. Correlations that make electrons heavier are left out.", "The remaining notes are on the crystal's structure and ground state.", "Pr is calculated as trivalent, with its 4f electrons held in the core, so their moment and levels are left out. Its PAW file is pslibrary's, regenerated with an added f projector that was set by agreement with VASP."], "values": {"plasma_frequency_eV": 2.92, "rms_fermi_velocity_1e5_m_per_s": 3.76, "resistivity_times_mean_free_path_1e-16_ohm_m2": 23.6, "lowest_plasma_frequency_eV": 2.22, "highest_plasma_frequency_eV": 3.68, "resistivity_times_mean_free_path_along_best_axis_1e-16_ohm_m2": 14.9, "resistivity_times_mean_free_path_along_worst_axis_1e-16_ohm_m2": 39.4}, "structure": {"cell": {"a": 7.299, "b": 4.036, "c": 16.478}, "sites": [["Pr", "4c", 0.0447, 0.25, 0.2174], ["Pr", "4c", 0.1684, 0.25, 0.4401], ["Rh", "4c", 0.2386, 0.25, 0.0659], ["Rh", "4c", 0.2498, 0.25, 0.8148], ["Zn", "4c", 0.1286, 0.25, 0.6488], ["Zn", "4c", 0.4988, 0.25, 0.56]], "relaxed_in": "r²SCAN", "starting_structure": "a calculated one from the Materials Project"}, "ground_state": {"method": "r²SCAN", "program": "our DFT code", "energy_above_hull_meV_per_atom": 0, "magnetic_order_without_4f_moments": "none"}, "notes_on_the_results": {"notes": ["The plasma frequency is 3.68 eV along b, 2.67 along a and 2.22 along c, with a root mean square of 2.92. On their own k-mesh, these sums have 0.47 states per eV and atom at the Fermi level.", "The resistivity times λ is 14.9 × 10⁻¹⁶ Ω m² along b, 29.0 along a and 39.4 along c, with a harmonic mean of 23.6."]}, "run_times": {"this_property": ["Our DFT code, r²SCAN single point with band energies, 7 runs (24 atoms, 100 k-points): from 24 s (bands at 42 k-points) to 1.8 min (bands at 567 k-points) on 16 vCPUs (AMD EPYC), summing to 7.6 min.", "BoltzTraP2, band interpolation and Boltzmann transport, 4 runs (24 atoms, 13 bands): from 3 s (92 irreducible k-points) to 5 s (567 irreducible k-points) on 4 vCPUs (AMD EPYC), summing to 16 s.", "Together these used 2.1 vCPU-hours."]}}